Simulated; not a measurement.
{"material": "amorphous Si₀.₆Ga₀.₄O₁.₈ on Si", "family": "amorphous insulators on silicon, germanium and other cubic channels", "design": {"channel": "Si", "host": "Si", "guest": "Ga", "share": 0.4, "nitrogen": 0}, "what": "one periodic stack of amorphous Si₀.₆Ga₀.₄O₁.₈ and Si(001), with two interfaces", "formula": "Ga18O97Si115", "method": "A stack is periodic, with two abrupt interfaces on Si(001), and has no native oxide, interlayer, hydrogen or fixed charge. The insulator has just enough extra anions to take the electrons of the faces' cut bonds. The insulator was melted and quenched between the faces by the learned potential PET-MAD, with every mass set to 25 u, under restraints that keep the channel whole, its back bonds free of anions, the anions apart and the film unpolarised. Then r²SCAN relaxed it for up to about eight steps at one k-point, with the channel's inner planes held, and lined up the two sides by the potentials at their atoms. The insulator's edges are medians over 6 cells of the glass alone, which PET-MAD quenched and r²SCAN relaxed. They are from PBE0 with 1/ε∞ of exact exchange, in one snapshot of PET-MAD's zero-point and 300 K vibrations. The channel's edges are HSE06's at r²SCAN's lattice, with the valence edge raised as spin–orbit coupling raises r²SCAN's. The code is our DFT code, but for the channel's lattice and spin–orbit shift and the glass's ε∞, which are VASP's.", "check_against_measurements": {"summary": "This method failed its check, against internal photoemission from one group on 12 channels and photoemission from seven groups on silicon. Between channels, a change in the insulator's conduction edge over the channel's valence edge was 0.68 eV off (root mean square), where 0.5 was allowed and predicting no change gives 0.70. A change of insulator was 0.69 eV off for electrons, against 0.64, and 0.87 for holes, against 0.92. Without silica, both were about twice as far off as predicting no change. Against internal photoemission, the conduction edges of insulators other than silica lay 0.5 eV too low on silicon, on average, and 0.5 eV too high on germanium. Barriers for holes were 0.7 eV too high on average, and Al₂O₃'s and HfO₂'s on silicon 0.9 to 2.3 eV too high. Nine of the alloy channels weren't compared, SiGe among them. The channel's gap, which the barrier for electrons subtracts, is unchecked, as are the density, the permittivity and the bonds.", "properties": {}}, "caveats": ["The potential feels no long-range field, and it sets where the ions near the interface end up, and so the interface's dipole. Melting eight pairs again in r²SCAN moved their mean barriers by up to 0.7 eV, and the standard errors leave that out.", "A stack has a gap if r²SCAN gives it over 0.3 eV at its one k-point. The others are averaged in, and the mean is unsound if they are the majority.", "By our own rule, a cell is partly crystallised if its cations' strongest Bragg peak is over half a perfect crystal's. Glassy ones have 0.15 to 0.4 of it, and some lie between.", "The hybrid's gaps of these glasses can miss those of real films by about 2 eV either way. Silica's is 9.9 eV against a measured 8.9 (Afanas'ev and Stesmans, 2000)."], "against_photoemission": "This very pair wasn't compared. In the check's Si₀.₆Hf₀.₄O₂ on Si, the insulator's conduction edge over the channel's valence edge is 0.28 eV above one group's measured value, and the barrier for holes is 1.22 eV above one group's measured value. In the check's SiO₂ on Si, the insulator's conduction edge over the channel's valence edge is 0.11 eV below the median of 3 series of measurements (whose values span 0.2 eV), and the barrier for holes is 1.13 eV above the median of 5 series of measurements (whose values span 0.5 eV). This design may miss by another amount.", "this_stack": {"electron_barrier_ev": 2.225, "hole_barrier_ev": 3.973, "r2scan_gap_at_one_k_point_ev": 0.464}, "mean_of_all_stacks": {"electron_barrier_ev": 1.903, "hole_barrier_ev": 4.294, "percent_with_a_gap": 50.0}, "partly_crystallised": false, "strongest_bragg_peak_of_the_cations": 0.187, "mean_atom_of_the_channel_faces": {"bonds_to_insulator_anions": 1.938, "bonds_to_insulator_cations": 0.062, "bonds_along_the_face": 0.0, "share_with_under_four_bonds": 0.062}, "largest_force_left_ev_angstrom": 0.127, "quench_ps": 13.8, "structure_from_learned_potential": {"lattice_angstrom": [[10.88, 0.0, 0.0], [0.0, 10.88, 0.0], [0.0, 0.0, 33.835]], "sites_fractional": [["Si", 0.9501, 0.0128, 0.4077], ["Si", 0.2694, 0.2745, 0.4054], ["Si", 0.9729, 0.4898, 0.4014], ["Si", 0.2663, 0.7811, 0.406], ["Si", 0.4937, 0.9743, 0.4067], ["Si", 0.7672, 0.284, 0.3968], ["Si", 0.4673, 0.4912, 0.407], ["Si", 0.7797, 0.7713, 0.4016], ["Si", 0.1243, 0.378, 0.3639], ["Si", 0.3837, 0.1281, 0.3666], ["Si", 0.1186, 0.8964, 0.3689], ["Si", 0.3642, 0.6299, 0.3639], ["Si", 0.6155, 0.3916, 0.363], ["Si", 0.8681, 0.1366, 0.3573], ["Si", 0.6272, 0.8716, 0.3621], ["Si", 0.8779, 0.6308, 0.3588], ["Si", 0.0059, 0.2533, 0.3211], ["Si", 0.2516, 0.006, 0.3249], ["Si", 0.0085, 0.7601, 0.3232], ["Si", 0.247, 0.5016, 0.3224], ["Si", 0.5026, 0.2521, 0.3233], ["Si", 0.7465, 0.9998, 0.3209], ["Si", 0.4985, 0.7471, 0.3228], ["Si", 0.7481, 0.5048, 0.3213], ["Si", 0.125, 0.125, 0.2814], ["Si", 0.375, 0.375, 0.2814], ["Si", 0.125, 0.625, 0.2814], ["Si", 0.375, 0.875, 0.2814], ["Si", 0.625, 0.125, 0.2814], ["Si", 0.875, 0.375, 0.2814], ["Si", 0.625, 0.625, 0.2814], ["Si", 0.875, 0.875, 0.2814], ["Si", 0.0, 0.0, 0.2412], ["Si", 0.25, 0.25, 0.2412], ["Si", 0.0, 0.5, 0.2412], ["Si", 0.25, 0.75, 0.2412], ["Si", 0.5, 0.0, 0.2412], ["Si", 0.75, 0.25, 0.2412], ["Si", 0.5, 0.5, 0.2412], ["Si", 0.75, 0.75, 0.2412], ["Si", 0.125, 0.375, 0.201], ["Si", 0.375, 0.125, 0.201], ["Si", 0.125, 0.875, 0.201], ["Si", 0.375, 0.625, 0.201], ["Si", 0.625, 0.375, 0.201], ["Si", 0.875, 0.125, 0.201], ["Si", 0.625, 0.875, 0.201], ["Si", 0.875, 0.625, 0.201], ["Si", 0.0, 0.25, 0.1608], ["Si", 0.25, 0.0, 0.1608], ["Si", 0.0, 0.75, 0.1608], ["Si", 0.25, 0.5, 0.1608], ["Si", 0.5, 0.25, 0.1608], ["Si", 0.75, 0.0, 0.1608], ["Si", 0.5, 0.75, 0.1608], ["Si", 0.75, 0.5, 0.1608], ["Si", 0.125, 0.125, 0.1206], ["Si", 0.375, 0.375, 0.1206], ["Si", 0.125, 0.625, 0.1206], ["Si", 0.375, 0.875, 0.1206], ["Si", 0.625, 0.125, 0.1206], ["Si", 0.875, 0.375, 0.1206], ["Si", 0.625, 0.625, 0.1206], ["Si", 0.875, 0.875, 0.1206], ["Si", 0.0122, 0.9921, 0.0817], ["Si", 0.2513, 0.243, 0.0804], ["Si", 0.008, 0.4945, 0.0795], ["Si", 0.2529, 0.7438, 0.0791], ["Si", 0.507, 0.9965, 0.0803], ["Si", 0.7464, 0.2492, 0.0822], ["Si", 0.5022, 0.4987, 0.0802], ["Si", 0.7538, 0.745, 0.0799], ["Si", 0.1249, 0.358, 0.0383], ["Si", 0.3808, 0.1199, 0.0411], ["Si", 0.1333, 0.8703, 0.0377], ["Si", 0.3756, 0.6144, 0.0379], ["Si", 0.6241, 0.3708, 0.0403], ["Si", 0.8779, 0.1183, 0.0486], ["Si", 0.6289, 0.8681, 0.0391], ["Si", 0.8845, 0.6221, 0.0402], ["Si", 0.9658, 0.2505, 0.0028], ["Si", 0.2889, 0.971, 0.0003], ["Si", 0.9879, 0.7644, 0.9984], ["Si", 0.2694, 0.4619, 0.9994], ["Si", 0.4818, 0.262, 0.0001], ["Si", 0.7857, 0.9776, 0.007], ["Si", 0.4886, 0.7571, 0.9994], ["Si", 0.7771, 0.4729, 0.0043], ["O", 0.385, 0.4419, 0.6874], ["O", 0.9245, 0.023, 0.6918], ["O", 0.1227, 0.4171, 0.5729], ["O", 0.2535, 0.0375, 0.9596], ["O", 0.2008, 0.2149, 0.4426], ["O", 0.6035, 0.5486, 0.8992], ["O", 0.5967, 0.1997, 0.7649], ["O", 0.7242, 0.5358, 0.9645], ["O", 0.5819, 0.3054, 0.896], ["O", 0.8146, 0.2637, 0.4986], ["O", 0.9955, 0.5059, 0.9142], ["Si", 0.2985, 0.129, 0.6968], ["Si", 0.4665, 0.1248, 0.6198], ["O", 0.3373, 0.8445, 0.5196], ["O", 0.0677, 0.7638, 0.5083], ["Si", 0.1503, 0.5051, 0.6099], ["O", 0.5371, 0.9988, 0.6299], ["Si", 0.9407, 0.4565, 0.8729], ["O", 0.4067, 0.9003, 0.856], ["O", 0.9407, 0.4518, 0.5226], ["O", 0.2517, 0.1729, 0.8845], ["O", 0.4248, 0.4139, 0.7727], ["O", 0.0485, 0.639, 0.7658], ["O", 0.8013, 0.9663, 0.911], ["O", 0.1758, 0.4852, 0.812], ["Si", 0.1081, 0.5919, 0.9312], ["O", 0.6146, 0.364, 0.6976], ["Ga", 0.8733, 0.1999, 0.8548], ["O", 0.975, 0.4148, 0.7721], ["O", 0.1524, 0.1447, 0.6871], ["O", 0.2599, 0.9641, 0.7963], ["O", 0.4672, 0.6505, 0.5464], ["Si", 0.4585, 0.4284, 0.8202], ["Ga", 0.7364, 0.7572, 0.66], ["O", 0.016, 0.0087, 0.9157], ["O", 0.3786, 0.8774, 0.4132], ["O", 0.967, 0.2361, 0.7239], ["O", 0.7392, 0.1842, 0.8271], ["O", 0.3775, 0.3639, 0.9852], ["O", 0.4019, 0.1188, 0.5774], ["Si", 0.0822, 0.4058, 0.5263], ["Ga", 0.5928, 0.3578, 0.5764], ["O", 0.0873, 0.2631, 0.5107], ["O", 0.5352, 0.8773, 0.5629], ["O", 0.1753, 0.8143, 0.7377], ["O", 0.4951, 0.7492, 0.6286], ["O", 0.0255, 0.5761, 0.6252], ["O", 0.7408, 0.0251, 0.4852], ["O", 0.7155, 0.5017, 0.4972], ["Si", 0.6745, 0.1087, 0.7909], ["O", 0.5499, 0.2517, 0.6221], ["Si", 0.4375, 0.1631, 0.532], ["Ga", 0.0046, 0.9383, 0.8635], ["O", 0.1765, 0.924, 0.8697], ["O", 0.7668, 0.0748, 0.9693], ["O", 0.2666, 0.5944, 0.6066], ["Ga", 0.4298, 0.2111, 0.8784], ["O", 0.4935, 0.0538, 0.5068], ["O", 0.4059, 0.5441, 0.8432], ["Ga", 0.2728, 0.3288, 0.7671], ["O", 0.6415, 0.8577, 0.8679], ["Si", 0.5675, 0.866, 0.6089], ["Si", 0.1864, 0.1724, 0.4895], ["Si", 0.6475, 0.4275, 0.8753], ["O", 0.8869, 0.8761, 0.9892], ["O", 0.5232, 0.4813, 0.6098], ["Si", 0.4683, 0.7899, 0.5302], ["Si", 0.1083, 0.6909, 0.7247], ["Ga", 0.1368, 0.2129, 0.8428], ["O", 0.5228, 0.2831, 0.5355], ["O", 0.5136, 0.5614, 0.4448], ["O", 0.7375, 0.7036, 0.4402], ["O", 0.1903, 0.6358, 0.8952], ["O", 0.8701, 0.887, 0.4129], ["Ga", 0.1899, 0.8684, 0.4979], ["Si", 0.2422, 0.4681, 0.6879], ["Si", 0.0292, 0.1062, 0.7118], ["Si", 0.8887, 0.0754, 0.9356], ["O", 0.961, 0.4654, 0.6938], ["O", 0.0816, 0.0303, 0.7499], ["Ga", 0.8003, 0.9603, 0.7202], ["O", 0.8193, 0.1878, 0.9084], ["O", 0.7738, 0.0268, 0.7675], ["Si", 0.2075, 0.9507, 0.7513], ["Ga", 0.5879, 0.9678, 0.4735], ["O", 0.5735, 0.0183, 0.8134], ["Ga", 0.1854, 0.0409, 0.9129], ["O", 0.9988, 0.7032, 0.6926], ["O", 0.7605, 0.7243, 0.9182], ["O", 0.3867, 0.862, 0.9882], ["O", 0.3714, 0.3792, 0.4175], ["O", 0.5659, 0.7892, 0.4918], ["O", 0.2122, 0.6042, 0.7046], ["Ga", 0.6512, 0.1642, 0.9241], ["Si", 0.2755, 0.878, 0.8345], ["O", 0.3103, 0.0003, 0.7207], ["Si", 0.9463, 0.5874, 0.6653], ["O", 0.75, 0.3832, 0.5647], ["O", 0.1773, 0.4167, 0.6489], ["O", 0.6055, 0.431, 0.8295], ["O", 0.0451, 0.7032, 0.9577], ["Ga", 0.635, 0.6294, 0.4752], ["O", 0.0039, 0.0952, 0.8426], ["O", 0.7147, 0.2025, 0.433], ["O", 0.1549, 0.0286, 0.4894], ["O", 0.8035, 0.6092, 0.6575], ["O", 0.9847, 0.1639, 0.9639], ["O", 0.1786, 0.227, 0.7936], ["Si", 0.0403, 0.5259, 0.796], ["Ga", 0.5184, 0.395, 0.656], ["Si", 0.8026, 0.1479, 0.4694], ["O", 0.8919, 0.8208, 0.8586], ["O", 0.2187, 0.7421, 0.4491], ["O", 0.3709, 0.1433, 0.6565], ["O", 0.3119, 0.2067, 0.5114], ["O", 0.3974, 0.3007, 0.8364], ["O", 0.357, 0.2303, 0.7284], ["O", 0.7218, 0.8262, 0.7075], ["Ga", 0.251, 0.5981, 0.8463], ["O", 0.8714, 0.3826, 0.4126], ["Ga", 0.5178, 0.3067, 0.7348], ["O", 0.0007, 0.32, 0.8615], ["Si", 0.5423, 0.9596, 0.8551], ["O", 0.5329, 0.0742, 0.8893], ["O", 0.7132, 0.8445, 0.6168], ["Ga", 0.1058, 0.6329, 0.4786], ["Si", 0.01, 0.3752, 0.7272], ["Si", 0.8001, 0.4016, 0.5199], ["O", 0.933, 0.1016, 0.4465], ["O", 0.9605, 0.5505, 0.8365], ["Si", 0.7755, 0.8399, 0.8883], ["O", 0.8717, 0.3633, 0.9911], ["O", 0.0202, 0.5707, 0.4367], ["O", 0.1683, 0.4957, 0.5007], ["O", 0.1938, 0.5127, 0.9614], ["Ga", 0.4291, 0.6233, 0.598], ["O", 0.5497, 0.7023, 0.9587], ["O", 0.2411, 0.7438, 0.8218], ["O", 0.1671, 0.3881, 0.7255], ["O", 0.541, 0.1873, 0.9638], ["Si", 0.6577, 0.6304, 0.9349], ["O", 0.7964, 0.4198, 0.8776]]}, "structure_after_r2scan": {"lattice_angstrom": [[10.88, 0.0, 0.0], [0.0, 10.88, 0.0], [0.0, 0.0, 33.835]], "sites_fractional": [["Si", 0.947, 0.0109, 0.407], ["Si", 0.2691, 0.2715, 0.4049], ["Si", 0.9707, 0.4875, 0.4009], ["Si", 0.2649, 0.777, 0.4052], ["Si", 0.4915, 0.9715, 0.4074], ["Si", 0.7653, 0.2815, 0.396], ["Si", 0.4653, 0.4898, 0.406], ["Si", 0.7771, 0.7691, 0.4012], ["Si", 0.1235, 0.376, 0.3633], ["Si", 0.3838, 0.1248, 0.366], ["Si", 0.1173, 0.8932, 0.3679], ["Si", 0.3636, 0.6289, 0.3625], ["Si", 0.6136, 0.3897, 0.3623], ["Si", 0.8674, 0.1348, 0.3562], ["Si", 0.6246, 0.8725, 0.3614], ["Si", 0.876, 0.6298, 0.358], ["Si", 0.005, 0.2526, 0.3209], ["Si", 0.2509, 0.0047, 0.3248], ["Si", 0.0069, 0.7587, 0.3231], ["Si", 0.2462, 0.5, 0.3222], ["Si", 0.5009, 0.2504, 0.3231], ["Si", 0.7461, 0.998, 0.3208], ["Si", 0.4984, 0.7465, 0.3225], ["Si", 0.7471, 0.503, 0.3213], ["Si", 0.125, 0.125, 0.2814], ["Si", 0.375, 0.375, 0.2814], ["Si", 0.125, 0.625, 0.2814], ["Si", 0.375, 0.875, 0.2814], ["Si", 0.625, 0.125, 0.2814], ["Si", 0.875, 0.375, 0.2814], ["Si", 0.625, 0.625, 0.2814], ["Si", 0.875, 0.875, 0.2814], ["Si", 0.0, 0.0, 0.2412], ["Si", 0.25, 0.25, 0.2412], ["Si", 0.0, 0.5, 0.2412], ["Si", 0.25, 0.75, 0.2412], ["Si", 0.5, 0.0, 0.2412], ["Si", 0.75, 0.25, 0.2412], ["Si", 0.5, 0.5, 0.2412], ["Si", 0.75, 0.75, 0.2412], ["Si", 0.125, 0.375, 0.201], ["Si", 0.375, 0.125, 0.201], ["Si", 0.125, 0.875, 0.201], ["Si", 0.375, 0.625, 0.201], ["Si", 0.625, 0.375, 0.201], ["Si", 0.875, 0.125, 0.201], ["Si", 0.625, 0.875, 0.201], ["Si", 0.875, 0.625, 0.201], ["Si", 0.0, 0.25, 0.1608], ["Si", 0.25, 0.0, 0.1608], ["Si", 0.0, 0.75, 0.1608], ["Si", 0.25, 0.5, 0.1608], ["Si", 0.5, 0.25, 0.1608], ["Si", 0.75, 0.0, 0.1608], ["Si", 0.5, 0.75, 0.1608], ["Si", 0.75, 0.5, 0.1608], ["Si", 0.125, 0.125, 0.1206], ["Si", 0.375, 0.375, 0.1206], ["Si", 0.125, 0.625, 0.1206], ["Si", 0.375, 0.875, 0.1206], ["Si", 0.625, 0.125, 0.1206], ["Si", 0.875, 0.375, 0.1206], ["Si", 0.625, 0.625, 0.1206], ["Si", 0.875, 0.875, 0.1206], ["Si", 0.0106, 0.9934, 0.0815], ["Si", 0.2501, 0.2442, 0.0801], ["Si", 0.0065, 0.4959, 0.0793], ["Si", 0.2522, 0.7449, 0.0788], ["Si", 0.5058, 0.9978, 0.0802], ["Si", 0.7452, 0.25, 0.0821], ["Si", 0.501, 0.4996, 0.0798], ["Si", 0.753, 0.7461, 0.0798], ["Si", 0.1231, 0.3602, 0.0377], ["Si", 0.3797, 0.1214, 0.0406], ["Si", 0.1323, 0.8721, 0.0371], ["Si", 0.3744, 0.6163, 0.0372], ["Si", 0.6224, 0.3713, 0.0397], ["Si", 0.8757, 0.1193, 0.048], ["Si", 0.6271, 0.8693, 0.0387], ["Si", 0.8827, 0.6237, 0.0395], ["Si", 0.9632, 0.252, 0.0027], ["Si", 0.289, 0.972, 0.9998], ["Si", 0.9856, 0.7679, 0.9979], ["Si", 0.2664, 0.466, 0.9988], ["Si", 0.4774, 0.2655, 0.9994], ["Si", 0.7821, 0.9802, 0.0061], ["Si", 0.4873, 0.7592, 0.9987], ["Si", 0.7753, 0.4737, 0.0039], ["O", 0.3834, 0.4459, 0.6856], ["O", 0.9262, 0.0288, 0.6881], ["O", 0.1146, 0.4138, 0.5719], ["O", 0.2552, 0.0421, 0.9593], ["O", 0.2004, 0.2117, 0.442], ["O", 0.6023, 0.551, 0.8985], ["O", 0.5825, 0.2149, 0.769], ["O", 0.7219, 0.5344, 0.9637], ["O", 0.5842, 0.3076, 0.8949], ["O", 0.8092, 0.2626, 0.497], ["O", 0.993, 0.5088, 0.9136], ["Si", 0.2984, 0.1354, 0.6967], ["Si", 0.4651, 0.1242, 0.6193], ["O", 0.3329, 0.8403, 0.5183], ["O", 0.0624, 0.7606, 0.5067], ["Si", 0.146, 0.5047, 0.608], ["O", 0.5294, 0.9944, 0.6286], ["Si", 0.9409, 0.4587, 0.8721], ["O", 0.411, 0.9097, 0.8531], ["O", 0.9364, 0.4505, 0.5203], ["O", 0.2553, 0.1719, 0.8831], ["O", 0.4187, 0.4221, 0.7731], ["O", 0.0475, 0.6435, 0.7642], ["O", 0.8097, 0.9612, 0.9117], ["O", 0.1763, 0.4888, 0.8082], ["Si", 0.1043, 0.5968, 0.9306], ["O", 0.6093, 0.3593, 0.6964], ["Ga", 0.8767, 0.2017, 0.8542], ["O", 0.9706, 0.4197, 0.77], ["O", 0.1539, 0.1488, 0.6847], ["O", 0.2525, 0.9656, 0.7956], ["O", 0.465, 0.6453, 0.544], ["Si", 0.4565, 0.4241, 0.8204], ["Ga", 0.7377, 0.7644, 0.6586], ["O", 0.0201, 0.0144, 0.9147], ["O", 0.3759, 0.8748, 0.4115], ["O", 0.9665, 0.2413, 0.7206], ["O", 0.7458, 0.1942, 0.8248], ["O", 0.3739, 0.368, 0.9841], ["O", 0.3972, 0.1204, 0.5773], ["Si", 0.077, 0.4029, 0.525], ["Ga", 0.5908, 0.3547, 0.5752], ["O", 0.0808, 0.2603, 0.5093], ["O", 0.5307, 0.874, 0.5611], ["O", 0.1734, 0.82, 0.7358], ["O", 0.4866, 0.746, 0.6262], ["O", 0.0233, 0.5791, 0.6234], ["O", 0.7359, 0.0225, 0.4848], ["O", 0.7103, 0.4979, 0.4955], ["Si", 0.6733, 0.1223, 0.7896], ["O", 0.5527, 0.2484, 0.6206], ["Si", 0.4321, 0.1634, 0.5317], ["Ga", 0.0075, 0.939, 0.864], ["O", 0.1802, 0.9229, 0.8692], ["O", 0.7619, 0.0763, 0.9676], ["O", 0.2618, 0.593, 0.6025], ["Ga", 0.433, 0.2117, 0.8783], ["O", 0.4853, 0.054, 0.506], ["O", 0.3967, 0.5283, 0.8471], ["Ga", 0.2651, 0.3408, 0.7677], ["O", 0.6448, 0.8603, 0.8677], ["Si", 0.5601, 0.8623, 0.6073], ["Si", 0.1828, 0.1711, 0.4891], ["Si", 0.6473, 0.4311, 0.8744], ["O", 0.8851, 0.8804, 0.9878], ["O", 0.5187, 0.4775, 0.6081], ["Si", 0.4643, 0.7856, 0.5286], ["Si", 0.1077, 0.6957, 0.723], ["Ga", 0.1382, 0.2121, 0.8422], ["O", 0.5189, 0.2826, 0.5343], ["O", 0.5107, 0.5616, 0.4435], ["O", 0.7371, 0.699, 0.4395], ["O", 0.1814, 0.6409, 0.8932], ["O", 0.8682, 0.8847, 0.4111], ["Ga", 0.1836, 0.8672, 0.499], ["Si", 0.2405, 0.4725, 0.6865], ["Si", 0.0298, 0.1117, 0.709], ["Si", 0.8891, 0.0761, 0.9351], ["O", 0.958, 0.4701, 0.6918], ["O", 0.0797, 0.036, 0.7474], ["Ga", 0.798, 0.9752, 0.7164], ["O", 0.8189, 0.1848, 0.9067], ["O", 0.7688, 0.0523, 0.7613], ["Si", 0.2051, 0.9561, 0.7502], ["Ga", 0.5823, 0.9671, 0.4738], ["O", 0.5859, 0.0201, 0.8124], ["Ga", 0.1893, 0.0417, 0.9123], ["O", 0.9985, 0.7077, 0.6907], ["O", 0.7622, 0.7215, 0.9168], ["O", 0.386, 0.8634, 0.9861], ["O", 0.3696, 0.3778, 0.416], ["O", 0.5612, 0.7873, 0.4902], ["O", 0.2115, 0.6097, 0.7025], ["Ga", 0.6513, 0.1686, 0.925], ["Si", 0.2788, 0.8799, 0.8335], ["O", 0.3103, 0.0068, 0.7206], ["Si", 0.945, 0.5923, 0.6636], ["O", 0.7477, 0.3812, 0.5634], ["O", 0.1755, 0.4201, 0.6476], ["O", 0.6035, 0.4362, 0.8288], ["O", 0.0411, 0.7088, 0.9565], ["Ga", 0.6315, 0.6284, 0.4745], ["O", 0.0059, 0.0951, 0.8416], ["O", 0.7112, 0.1984, 0.4315], ["O", 0.1525, 0.0267, 0.4886], ["O", 0.8025, 0.616, 0.6557], ["O", 0.9814, 0.1655, 0.9635], ["O", 0.1734, 0.2331, 0.7927], ["Si", 0.0384, 0.529, 0.794], ["Ga", 0.5154, 0.3914, 0.6545], ["Si", 0.7969, 0.1452, 0.4687], ["O", 0.8936, 0.823, 0.8571], ["O", 0.2186, 0.7334, 0.4477], ["O", 0.3754, 0.1494, 0.657], ["O", 0.306, 0.2082, 0.5116], ["O", 0.4044, 0.2897, 0.8337], ["O", 0.3498, 0.2393, 0.7283], ["O", 0.7208, 0.8397, 0.7048], ["Ga", 0.2491, 0.5986, 0.8459], ["O", 0.8692, 0.3801, 0.411], ["Ga", 0.5096, 0.3144, 0.7348], ["O", 0.0026, 0.3225, 0.8611], ["Si", 0.5487, 0.9639, 0.8539], ["O", 0.5392, 0.0769, 0.8883], ["O", 0.7062, 0.8425, 0.6144], ["Ga", 0.1058, 0.6296, 0.4775], ["Si", 0.007, 0.3805, 0.7253], ["Si", 0.7958, 0.3999, 0.5186], ["O", 0.9274, 0.0988, 0.4457], ["O", 0.9632, 0.5518, 0.8353], ["Si", 0.7788, 0.8388, 0.8878], ["O", 0.8693, 0.3639, 0.9898], ["O", 0.0152, 0.5698, 0.4361], ["O", 0.1652, 0.4907, 0.4994], ["O", 0.1928, 0.5191, 0.9603], ["Ga", 0.4252, 0.6184, 0.5957], ["O", 0.551, 0.7064, 0.958], ["O", 0.2548, 0.7432, 0.8207], ["O", 0.1636, 0.3957, 0.7242], ["O", 0.5325, 0.1931, 0.9616], ["Si", 0.6573, 0.6313, 0.9345], ["O", 0.7964, 0.423, 0.8757]]}, "definitions": "The barrier for holes is the channel's valence edge less the insulator's, and that for electrons is the insulator's conduction edge less the channel's. By our own rule, the glass's valence edge passes over one filled level for every 20 anions, which in oxides usually puts it 0.2 to 0.7 eV under the highest, and with nitrogen can put it further. Its conduction edge passes over up to as many empty levels that are spread over fewer than ten atoms.", "run_times": ["r²SCAN and HSE06 on the channel's crystal in our DFT code (8 atoms): 26 s on 16 vCPUs (Intel Xeon).", "melt, quench and vibrations of the glass with PET-MAD, 6 runs (112 atoms): 2,393 to 4,398 s each on 4 vCPUs (AMD EPYC).", "r²SCAN relaxation of the glass in our DFT code, 6 runs (112 atoms): 117 to 2,294 s each on 16 vCPUs (AMD EPYC, Intel Xeon).", "levels of the glass in our DFT code, once with HSE06 and twice with dielectric-dependent PBE0, 6 runs (112 atoms): 257 to 358 s each on 16 vCPUs (AMD EPYC).", "melt and quench of the insulator on the channel with PET-MAD, 10 runs (230 atoms): 650 to 1,259 s each on 16 vCPUs (AMD EPYC, Intel Xeon).", "r²SCAN relaxation of the stack in our DFT code, 10 runs (230 atoms): 175 to 527 s each on 16 vCPUs (AMD EPYC, Intel Xeon)."]}